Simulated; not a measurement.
{"series": "Wet etching of Ge(SiH₃)₃–SiH₃, with 3 further water molecules", "what_changes": "the etchant", "about": "These values are gathered from the members' own records, and the series may have further members that aren't given here. A pair of members is compared in the methods that have both. The methods disagree on it if two put it in opposite orders, each by more than any stated margin, and it's otherwise too close to tell if one is within that margin. Signs are counted likewise. A percentage is null where the mean size is within the margin. Agreement between methods doesn't show that they're right.", "quantities": [{"quantity": "the free-energy barrier at 25 °C, in kJ/mol, as the largest rise from the separate reactants, their complex or an intermediate", "methods_and_checks": ["Each cluster is a free molecule, whose name gives the bond that breaks after a dash, or as atoms 1 and 2 of its SMILES, and one step's rate isn't a film's etch rate. The functionals' values are def2-TZVPD single points by PySCF 2.15.1, in SMD water unless another continuum is named, on B3LYP-D4's structures, which a learned potential proposed, and with B3LYP-D4's vibrations. Any CCSD(T) is Psi4 1.11's DLPNO, with MP2's correction to the basis limit and ωB97M-V's solvation. The separate reactants are the cluster alone, and the etchant with its waters, each at 1 mol/L but for water, which is pure. Every method's barrier is along the path whose top is the lowest found by ωB97M-V, though it may start from a minimum beside that path, and every method's highest free energy is on that same path, which needn't be the lowest by the other methods. These calculations missed their check against measurements. ωB97M-V's barriers are 13 kJ/mol (17%) off on average for molecules in water, and order 49 of 53 clearly different pairs rightly, but its differences are about as far off as the measured ones are large. Against films' etch rates it's 27 kJ/mol (30%) off for Si, Ge and their compounds, and 44 (54%) too low for metals' oxides. It orders only 24 of 35 clear pairs of films rightly, and wrongly makes nitride faster than silica in dilute HF, and Ge slower than Si in H₂O₂.", {"for": ["OH⁻", "H₃O⁺ (hydrolysis)", "water, helped by H₃PO₄", "water, helped by NH₃", "OH⁻ with N(CH₃)₄⁺"], "about": "Water's own path also runs in such a bath, so a barrier above water's doesn't mean that this etchant slows the step."}, {"for": ["HF with H₃O⁺", "F⁻ with NH₄⁺", "HF₂⁻ with NH₄⁺", "OH⁻ with N(CH₃)₄⁺", "H₂O₂ with HF, as an oxidant", "H₂O₂ with F⁻, as an oxidant", "H₂O₂ with NH₃, as an oxidant", "H₂O₂ with HCl, as an oxidant"], "about": "The etchant's parts start together, and the cost of bringing them together from a dilute bath is left out."}, {"for": ["H₂O₂, as an oxidant", "HO₂⁻, as an oxidant", "H₂O₂ with HF, as an oxidant", "H₂O₂ with F⁻, as an oxidant", "H₂O₂ with NH₃, as an oxidant", "H₂O₂ with HCl, as an oxidant"], "about": "In our oxidations by peroxides, ωB97M-V is on average 14 kJ/mol (about 12% of the barrier) above CCSD(T) at 100 highest saddles whose O–O is over 1.7 Å, by up to 49, but on average level with it at 292 shorter ones. So a barrier with a long O–O is probably too high, and its choice between two mechanisms with unlike O–O lengths is unreliable."}, {"for": ["H₂O₂, as an oxidant", "HO₂⁻, as an oxidant", "H₂O₂ with HF, as an oxidant", "H₂O₂ with F⁻, as an oxidant", "H₂O₂ with NH₃, as an oxidant", "H₂O₂ with HCl, as an oxidant", "ClO⁻, as an oxidant"], "about": "The products' complex is the lowest oxidised form that was found, which may lie further steps beyond the last saddle."}, {"for": ["ClO⁻, as an oxidant"], "about": "The search sought only the transfer of the oxidant's O, and not of its Cl, which may be much faster."}], "members": [{"member": "water", "note": "Direct.", "ωB97M-V": 210.8, "PBE0-D3(BJ)": 214.1, "r²SCAN-D4": 215.5, "LC-ωPBE-D3(BJ)": 224.2, "ωB97M-V in C-PCM": 224.1}, {"member": "OH⁻", "note": "Direct.", "ωB97M-V": 133.6, "PBE0-D3(BJ)": 130.7, "r²SCAN-D4": 123.7, "LC-ωPBE-D3(BJ)": 145.6, "ωB97M-V in C-PCM": 130.2}, {"member": "H₃O⁺ (hydrolysis)", "note": "Dissociative.", "ωB97M-V": 211.8, "PBE0-D3(BJ)": 206.4, "r²SCAN-D4": 200.6, "LC-ωPBE-D3(BJ)": 216.8, "ωB97M-V in C-PCM": 208.1}, {"member": "HF", "note": "Direct.", "ωB97M-V": 202.8, "PBE0-D3(BJ)": 202.5, "r²SCAN-D4": 198.5, "LC-ωPBE-D3(BJ)": 213.2, "ωB97M-V in C-PCM": 216.8}, {"member": "F⁻", "note": "Direct.", "ωB97M-V": 182.5, "PBE0-D3(BJ)": 190.3, "r²SCAN-D4": 185.3, "LC-ωPBE-D3(BJ)": 199.6, "ωB97M-V in C-PCM": 180.9}, {"member": "HF₂⁻", "note": "Direct.", "ωB97M-V": 187.3, "PBE0-D3(BJ)": 193.8, "r²SCAN-D4": 183.5, "LC-ωPBE-D3(BJ)": 204.3, "ωB97M-V in C-PCM": 189.4}, {"member": "HF with H₃O⁺", "note": "Direct. Its zero leaves out the coming together of HF and H₃O⁺ from a dilute bath, whose free energy is +21 kJ/mol by ωB97M-V at 1 mol/L, from three waters round each. Its record lists a doubt.", "ωB97M-V": 198.6, "PBE0-D3(BJ)": 201.2, "r²SCAN-D4": 194.0, "LC-ωPBE-D3(BJ)": 205.0, "ωB97M-V in C-PCM": 197.1}, {"member": "F⁻ with NH₄⁺", "note": "Direct. Its zero leaves out the coming together of F⁻ and NH₄⁺ from a dilute bath, whose free energy is −6 kJ/mol by ωB97M-V at 1 mol/L, from three waters round each. Its record lists a doubt.", "ωB97M-V": 203.2, "PBE0-D3(BJ)": 208.4, "r²SCAN-D4": 208.4, "LC-ωPBE-D3(BJ)": 223.9, "ωB97M-V in C-PCM": 202.2}, {"member": "HF₂⁻ with NH₄⁺", "note": "Direct. Its zero leaves out the coming together of HF₂⁻ and NH₄⁺ from a dilute bath, whose free energy is +11 kJ/mol by ωB97M-V at 1 mol/L, from three waters round each.", "ωB97M-V": 183.2, "PBE0-D3(BJ)": 191.2, "r²SCAN-D4": 182.4, "LC-ωPBE-D3(BJ)": 196.4, "ωB97M-V in C-PCM": 191.5}, {"member": "water, helped by H₃PO₄", "note": "Direct.", "ωB97M-V": 199.2, "PBE0-D3(BJ)": 199.8, "r²SCAN-D4": 192.0, "LC-ωPBE-D3(BJ)": 200.5, "ωB97M-V in C-PCM": 205.1}, {"member": "water, helped by NH₃", "note": "Direct.", "ωB97M-V": 186.4, "PBE0-D3(BJ)": 174.1, "r²SCAN-D4": 173.0, "LC-ωPBE-D3(BJ)": 198.5, "ωB97M-V in C-PCM": 189.5}, {"member": "OH⁻ with N(CH₃)₄⁺", "note": "Direct. Its zero leaves out the coming together of C₄H₁₂N⁺ and OH⁻ from a dilute bath, whose free energy is +6 kJ/mol by ωB97M-V at 1 mol/L, from three waters round each.", "ωB97M-V": 127.5, "PBE0-D3(BJ)": 124.6, "r²SCAN-D4": 119.9, "LC-ωPBE-D3(BJ)": 137.3, "ωB97M-V in C-PCM": 125.3}, {"member": "NH₂O⁻", "note": "Direct. Its record lists a doubt.", "ωB97M-V": 145.3, "PBE0-D3(BJ)": 158.3, "r²SCAN-D4": 157.2, "LC-ωPBE-D3(BJ)": 169.7, "ωB97M-V in C-PCM": 143.0}, {"member": "H₂O₂, as an oxidant", "note": "Oxidation in one step.", "ωB97M-V": 122.3, "PBE0-D3(BJ)": 112.6, "r²SCAN-D4": 94.2, "LC-ωPBE-D3(BJ)": 141.0, "ωB97M-V in C-PCM": 136.7}, {"member": "HO₂⁻, as an oxidant", "note": "Oxidation in several steps. Its record lists a doubt.", "ωB97M-V": 47.1, "PBE0-D3(BJ)": 50.5, "r²SCAN-D4": 46.7, "LC-ωPBE-D3(BJ)": 84.5, "ωB97M-V in C-PCM": 45.0}, {"member": "H₂O₂ with HF, as an oxidant", "note": "Oxidation in several steps. Its zero leaves out the coming together of HF and H₂O₂ from a dilute bath, whose free energy is +10 kJ/mol by ωB97M-V at 1 mol/L, from three waters round each.", "ωB97M-V": 118.5, "PBE0-D3(BJ)": 105.9, "LC-ωPBE-D3(BJ)": 135.2, "ωB97M-V in C-PCM": 131.6}, {"member": "H₂O₂ with F⁻, as an oxidant", "note": "Oxidation in several steps. Its zero leaves out the coming together of F⁻ and H₂O₂ from a dilute bath, whose free energy is −6 kJ/mol by ωB97M-V at 1 mol/L, from three waters round each.", "ωB97M-V": 100.5, "PBE0-D3(BJ)": 99.6, "r²SCAN-D4": 70.0, "LC-ωPBE-D3(BJ)": 145.2, "ωB97M-V in C-PCM": 95.9}, {"member": "H₂O₂ with NH₃, as an oxidant", "note": "Oxidation in several steps. Its zero leaves out the coming together of NH₃ and H₂O₂ from a dilute bath, whose free energy is +3 kJ/mol by ωB97M-V at 1 mol/L, from three waters round each.", "ωB97M-V": 63.9, "PBE0-D3(BJ)": 67.1, "r²SCAN-D4": 57.4}, {"member": "H₂O₂ with HCl, as an oxidant", "note": "Oxidation in one step. Its zero leaves out the coming together of Cl⁻, H₃O⁺ and H₂O₂ from a dilute bath, whose free energy is +42 kJ/mol by ωB97M-V at 1 mol/L, from three waters round each.", "ωB97M-V": 137.1, "PBE0-D3(BJ)": 121.1, "r²SCAN-D4": 86.2, "LC-ωPBE-D3(BJ)": 160.4, "ωB97M-V in C-PCM": 139.1}, {"member": "ClO⁻, as an oxidant", "note": "Oxidation in several steps.", "ωB97M-V": 51.6, "PBE0-D3(BJ)": 50.6, "r²SCAN-D4": 44.3, "ωB97M-V in C-PCM": 50.1}]}, {"quantity": "the path's highest free energy above the separate reactants at 25 °C, in kJ/mol", "methods_and_checks": ["Each cluster is a free molecule, whose name gives the bond that breaks after a dash, or as atoms 1 and 2 of its SMILES, and one step's rate isn't a film's etch rate. The functionals' values are def2-TZVPD single points by PySCF 2.15.1, in SMD water unless another continuum is named, on B3LYP-D4's structures, which a learned potential proposed, and with B3LYP-D4's vibrations. Any CCSD(T) is Psi4 1.11's DLPNO, with MP2's correction to the basis limit and ωB97M-V's solvation. The separate reactants are the cluster alone, and the etchant with its waters, each at 1 mol/L but for water, which is pure. Every method's barrier is along the path whose top is the lowest found by ωB97M-V, though it may start from a minimum beside that path, and every method's highest free energy is on that same path, which needn't be the lowest by the other methods. These calculations missed their check against measurements. ωB97M-V's barriers are 13 kJ/mol (17%) off on average for molecules in water, and order 49 of 53 clearly different pairs rightly, but its differences are about as far off as the measured ones are large. Against films' etch rates it's 27 kJ/mol (30%) off for Si, Ge and their compounds, and 44 (54%) too low for metals' oxides. It orders only 24 of 35 clear pairs of films rightly, and wrongly makes nitride faster than silica in dilute HF, and Ge slower than Si in H₂O₂.", {"for": ["OH⁻", "H₃O⁺ (hydrolysis)", "water, helped by H₃PO₄", "water, helped by NH₃", "OH⁻ with N(CH₃)₄⁺"], "about": "Water's own path also runs in such a bath, so a barrier above water's doesn't mean that this etchant slows the step."}, {"for": ["HF with H₃O⁺", "F⁻ with NH₄⁺", "HF₂⁻ with NH₄⁺", "OH⁻ with N(CH₃)₄⁺", "H₂O₂ with HF, as an oxidant", "H₂O₂ with F⁻, as an oxidant", "H₂O₂ with NH₃, as an oxidant", "H₂O₂ with HCl, as an oxidant"], "about": "The etchant's parts start together, and the cost of bringing them together from a dilute bath is left out."}, {"for": ["H₂O₂, as an oxidant", "HO₂⁻, as an oxidant", "H₂O₂ with HF, as an oxidant", "H₂O₂ with F⁻, as an oxidant", "H₂O₂ with NH₃, as an oxidant", "H₂O₂ with HCl, as an oxidant"], "about": "In our oxidations by peroxides, ωB97M-V is on average 14 kJ/mol (about 12% of the barrier) above CCSD(T) at 100 highest saddles whose O–O is over 1.7 Å, by up to 49, but on average level with it at 292 shorter ones. So a barrier with a long O–O is probably too high, and its choice between two mechanisms with unlike O–O lengths is unreliable."}, {"for": ["H₂O₂, as an oxidant", "HO₂⁻, as an oxidant", "H₂O₂ with HF, as an oxidant", "H₂O₂ with F⁻, as an oxidant", "H₂O₂ with NH₃, as an oxidant", "H₂O₂ with HCl, as an oxidant", "ClO⁻, as an oxidant"], "about": "The products' complex is the lowest oxidised form that was found, which may lie further steps beyond the last saddle."}, {"for": ["ClO⁻, as an oxidant"], "about": "The search sought only the transfer of the oxidant's O, and not of its Cl, which may be much faster."}], "members": [{"member": "water", "ωB97M-V": 210.8, "PBE0-D3(BJ)": 214.1, "r²SCAN-D4": 215.5, "LC-ωPBE-D3(BJ)": 224.2, "ωB97M-V in C-PCM": 224.1}, {"member": "OH⁻", "ωB97M-V": 133.6, "PBE0-D3(BJ)": 130.7, "r²SCAN-D4": 123.7, "LC-ωPBE-D3(BJ)": 145.6, "ωB97M-V in C-PCM": 130.2}, {"member": "H₃O⁺ (hydrolysis)", "ωB97M-V": 211.8, "PBE0-D3(BJ)": 206.4, "r²SCAN-D4": 200.6, "LC-ωPBE-D3(BJ)": 216.8, "ωB97M-V in C-PCM": 208.1}, {"member": "HF", "ωB97M-V": 202.8, "PBE0-D3(BJ)": 202.5, "r²SCAN-D4": 198.5, "LC-ωPBE-D3(BJ)": 213.2, "ωB97M-V in C-PCM": 216.8}, {"member": "F⁻", "ωB97M-V": 182.5, "PBE0-D3(BJ)": 190.3, "r²SCAN-D4": 185.3, "LC-ωPBE-D3(BJ)": 199.6, "ωB97M-V in C-PCM": 180.9}, {"member": "HF₂⁻", "ωB97M-V": 187.3, "PBE0-D3(BJ)": 193.8, "r²SCAN-D4": 183.5, "LC-ωPBE-D3(BJ)": 204.3, "ωB97M-V in C-PCM": 189.4}, {"member": "HF with H₃O⁺", "ωB97M-V": 198.6, "PBE0-D3(BJ)": 201.2, "r²SCAN-D4": 194.0, "LC-ωPBE-D3(BJ)": 205.0, "ωB97M-V in C-PCM": 197.1}, {"member": "F⁻ with NH₄⁺", "ωB97M-V": 203.2, "PBE0-D3(BJ)": 208.4, "r²SCAN-D4": 208.4, "LC-ωPBE-D3(BJ)": 223.9, "ωB97M-V in C-PCM": 202.2}, {"member": "HF₂⁻ with NH₄⁺", "ωB97M-V": 183.2, "PBE0-D3(BJ)": 191.2, "r²SCAN-D4": 182.4, "LC-ωPBE-D3(BJ)": 196.4, "ωB97M-V in C-PCM": 191.5}, {"member": "water, helped by H₃PO₄", "ωB97M-V": 199.2, "PBE0-D3(BJ)": 199.8, "r²SCAN-D4": 192.0, "LC-ωPBE-D3(BJ)": 200.5, "ωB97M-V in C-PCM": 205.1}, {"member": "water, helped by NH₃", "ωB97M-V": 186.4, "PBE0-D3(BJ)": 174.1, "r²SCAN-D4": 173.0, "LC-ωPBE-D3(BJ)": 198.5, "ωB97M-V in C-PCM": 189.5}, {"member": "OH⁻ with N(CH₃)₄⁺", "ωB97M-V": 127.5, "PBE0-D3(BJ)": 124.6, "r²SCAN-D4": 119.9, "LC-ωPBE-D3(BJ)": 137.3, "ωB97M-V in C-PCM": 125.3}, {"member": "NH₂O⁻", "ωB97M-V": 145.3, "PBE0-D3(BJ)": 158.3, "r²SCAN-D4": 157.2, "LC-ωPBE-D3(BJ)": 169.7, "ωB97M-V in C-PCM": 143.0}, {"member": "H₂O₂, as an oxidant", "ωB97M-V": 122.3, "PBE0-D3(BJ)": 112.6, "r²SCAN-D4": 94.2, "LC-ωPBE-D3(BJ)": 141.0, "ωB97M-V in C-PCM": 136.7}, {"member": "HO₂⁻, as an oxidant", "ωB97M-V": 47.1, "PBE0-D3(BJ)": 50.5, "r²SCAN-D4": 46.7, "LC-ωPBE-D3(BJ)": 84.5, "ωB97M-V in C-PCM": 45.0}, {"member": "H₂O₂ with HF, as an oxidant", "ωB97M-V": 118.5, "PBE0-D3(BJ)": 105.9, "LC-ωPBE-D3(BJ)": 135.2, "ωB97M-V in C-PCM": 131.6}, {"member": "H₂O₂ with F⁻, as an oxidant", "ωB97M-V": 100.5, "PBE0-D3(BJ)": 99.6, "r²SCAN-D4": 70.0, "LC-ωPBE-D3(BJ)": 145.2, "ωB97M-V in C-PCM": 95.9}, {"member": "H₂O₂ with NH₃, as an oxidant", "ωB97M-V": 63.9, "PBE0-D3(BJ)": 67.1, "r²SCAN-D4": 57.4}, {"member": "H₂O₂ with HCl, as an oxidant", "ωB97M-V": 137.1, "PBE0-D3(BJ)": 121.1, "r²SCAN-D4": 86.2, "LC-ωPBE-D3(BJ)": 160.4, "ωB97M-V in C-PCM": 139.1}, {"member": "ClO⁻, as an oxidant", "ωB97M-V": 51.6, "PBE0-D3(BJ)": 50.6, "r²SCAN-D4": 44.3, "ωB97M-V in C-PCM": 50.1}]}, {"quantity": "the free energy of the whole reaction with the neutral reagent, between separate molecules with no explicit water at 25 °C, in kJ/mol", "methods_and_checks": ["Each cluster is a free molecule, whose name gives the bond that breaks after a dash, or as atoms 1 and 2 of its SMILES, and one step's rate isn't a film's etch rate. The functionals' values are def2-TZVPD single points by PySCF 2.15.1, in SMD water unless another continuum is named, on B3LYP-D4's structures, which a learned potential proposed, and with B3LYP-D4's vibrations. Any CCSD(T) is Psi4 1.11's DLPNO, with MP2's correction to the basis limit and ωB97M-V's solvation. The separate reactants are the cluster alone, and the etchant with its waters, each at 1 mol/L but for water, which is pure.", "Against eight measured equilibria, ωB97M-V's net reactions are 28 kJ/mol (109%) too favourable for the four in which HF replaces a borate's OH, and 6 (47%) off on average for the rest.", {"for": ["HF"], "about": "Against the NBS tables (Wagman et al., J. Phys. Chem. Ref. Data 11, Suppl. 2, 1982), ωB97M-V in SMD hydrates a lone HF 14 kJ/mol (43%) too weakly, and a water 4 kJ/mol (16%) too strongly, which by itself makes the side with HF too high."}], "members": [{"member": "water", "ωB97M-V": 16.4, "PBE0-D3(BJ)": 32.1, "r²SCAN-D4": 20.3, "LC-ωPBE-D3(BJ)": 28.1, "CCSD(T)": 25.6, "ωB97M-V in C-PCM": 15.9}, {"member": "HF", "ωB97M-V": -15.7, "PBE0-D3(BJ)": 3.3, "r²SCAN-D4": -11.9, "LC-ωPBE-D3(BJ)": -2.5, "CCSD(T)": -1.6, "ωB97M-V in C-PCM": -15.0}, {"member": "H₂O₂, as an oxidant", "ωB97M-V": -399.5, "PBE0-D3(BJ)": -378.0, "r²SCAN-D4": -389.4, "LC-ωPBE-D3(BJ)": -391.3, "CCSD(T)": -404.0, "ωB97M-V in C-PCM": -398.9}], "agreement": {"margin": 4.0, "all methods": {"on_each_member's_sign": {"agree": 2, "disagree": 0, "too_close_to_tell": 1}, "on_each_pair's_order": {"agree": 3, "disagree": 0}}, "PBE0-D3(BJ) against ωB97M-V": {"on_each_member's_sign": {"agree": 2, "disagree": 0, "too_close_to_tell": 1}, "on_each_pair's_order": {"agree": 3, "disagree": 0}, "mean_difference": 18.7, "mean_absolute_difference_as_percent_of_the_mean_size": 13.0, "mean_absolute_difference_in_changes_between_members_as_percent_of_their_mean_size": 1.4}, "r²SCAN-D4 against ωB97M-V": {"on_each_member's_sign": {"agree": 3, "disagree": 0}, "on_each_pair's_order": {"agree": 3, "disagree": 0}, "mean_difference": 5.93, "mean_absolute_difference_as_percent_of_the_mean_size": 4.1, "mean_absolute_difference_in_changes_between_members_as_percent_of_their_mean_size": 1.5}, "LC-ωPBE-D3(BJ) against ωB97M-V": {"on_each_member's_sign": {"agree": 2, "disagree": 0, "too_close_to_tell": 1}, "on_each_pair's_order": {"agree": 3, "disagree": 0}, "mean_difference": 11.0, "mean_absolute_difference_as_percent_of_the_mean_size": 7.7, "mean_absolute_difference_in_changes_between_members_as_percent_of_their_mean_size": 1.2}, "CCSD(T) against ωB97M-V": {"on_each_member's_sign": {"agree": 2, "disagree": 0, "too_close_to_tell": 1}, "on_each_pair's_order": {"agree": 3, "disagree": 0}, "mean_difference": 6.27, "mean_absolute_difference_as_percent_of_the_mean_size": 6.4, "mean_absolute_difference_in_changes_between_members_as_percent_of_their_mean_size": 4.5}, "ωB97M-V in C-PCM against ωB97M-V": {"on_each_member's_sign": {"agree": 3, "disagree": 0}, "on_each_pair's_order": {"agree": 3, "disagree": 0}, "mean_difference": 0.267, "mean_absolute_difference_as_percent_of_the_mean_size": 0.4, "mean_absolute_difference_in_changes_between_members_as_percent_of_their_mean_size": 0.3}}}]}